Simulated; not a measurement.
{"formula": "YGa6", "space_group": "P4/nbm", "property": "surface energy and work function", "of": {"face": "(0 0 1)", "termination": "2 Ga, with Ga at 1.41 Å beneath it as cut"}, "method": {"name": "r²SCAN on a slab", "program": "dft"}, "notes": ["The cut breaks 34.1 Ga–Ga (2.50 to 3.15 Å) bonds per nm², for the two new faces together.", "The slab is bare and stoichiometric. A learned potential (PET-OMat) chose its cut and starting positions, from which r²SCAN relaxed it."], "caution": "Some of these results are doubtful; see the notes after them.", "structure": {"origin_choice": 2, "cell": {"a": 5.933, "c": 7.505}, "sites": [["Y", "2c", 0.75, 0.25, 0], ["Ga", "4g", 0.25, 0.25, 0.1616], ["Ga", "8m", 0.064, 0.936, 0.3499]], "relaxed_in": "r²SCAN", "starting_structure": "a measured one from the Crystallography Open Database", "slab": {"atoms": 28, "thickness_A": 15.0, "surface_cell": {"a": 5.93, "b": 5.93, "gamma": 90.0}}}, "values": {"surface_energy_J_per_m2": null, "work_function_eV": null}, "ground_state": {"method": "r²SCAN", "program": "dft", "energy_above_hull_meV_per_atom": 0, "magnetic_order": "none"}, "notes_on_the_results": {"notes": ["More than 3.5 Å below the face, neighbouring atoms move 1.1 Å against each other as the slab relaxes, so it may no longer be a piece of this crystal. So its figures are unreliable, and none is given as a value."], "on_the_method": {"known_error": "None applies, since it gives no value."}}, "run_times": {"this_property": ["The learned potential PET-OMat, first guess at the structure, which DFT may not use (14 atoms): 7 s on 4 vCPUs (AMD EPYC).", "The learned potential PET-OMat, screening and relaxations of candidate slabs, 3 runs (at most 112 atoms): from 2.2 min (1 face) to 22 min (12 faces) on 16 vCPUs, summing to 28 min.", "r²SCAN relaxation in a fixed cell, 2 runs (56 atoms, 21 k-points, cell with vacuum): 55 s (6 steps) and 2.0 min (9 steps) on 16 vCPUs (AMD EPYC).", "r²SCAN single point, 2 runs (56 atoms, 40 k-points, cell with vacuum): 5 to 6 s each on one H100 GPU.", "r²SCAN single point, 2 runs: 90 s (14 atoms, 960 k-points) and 7.7 min (28 atoms, 440 k-points) on 4 vCPUs (AMD EPYC).", "r²SCAN relaxation in a fixed cell, 4 runs (cell with vacuum): from 27 s (28 atoms, 49 k-points, 6 steps) to 77 s (56 atoms, 21 k-points, 5 steps) on 16 vCPUs (AMD EPYC), summing to 3.0 min.", "r²SCAN single point, 6 runs: from 12 s (14 atoms, 900 k-points) to 1.8 min (56 atoms, 40 k-points, cell with vacuum) on 16 vCPUs (AMD EPYC), summing to 4.0 min.", "Together these used 11 vCPU-hours and 10 s of an H100.", "These runs were for 6 cuts of its faces together."]}}